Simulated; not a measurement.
{"formula": "Mg3InSn4", "space_group": "P4/mmm", "property": "Bader charges", "method": {"name": "r²SCAN, with Bader's analysis of the density", "program": "our DFT code", "known_error": "In our tests on over 100 crystals, our DFT code's and VASP's mean charges of an element differed by 0.01 e in the median, and by about 0.3 e at most, in perchlorates, where our DFT code's match a calculation with all the electrons."}, "notes": ["A Bader charge is not an oxidation state: in a salt it's usually smaller, and in an alloy it also counts how the atoms share the space.", "Our own script averages the atoms' charges, and gives any maximum of the density on a bond between two like atoms of a non-metal or metalloid to those atoms.", "Electrons between the atoms, as in an electride, count as an atom's unless the density has a maximum there.", "The values leave out spin–orbit coupling.", "The remaining notes are on the crystal's structure and ground state.", "r²SCAN puts grey tin, the reference for Sn, about 0.1 eV per atom too far below white tin, the metal (against the real difference in Mehl et al., arXiv:2010.07168). So a metal's formation energy can be about 0.1 eV too high for each Sn atom, as our fit to measured intermetallics also finds, with a wide scatter. That changes its energy above the hull only where elemental Sn is a competing phase."], "values": {"mean_charges_e": {"Mg": 1.47, "In": -0.14, "Sn": -1.07}, "mean_basin_volumes_Å3": {"Mg": 8.1, "In": 27.1, "Sn": 35.9}}, "structure": {"cell": {"a": 4.721, "c": 8.755}, "sites": [["Mg", "1a", 0, 0, 0], ["Mg", "1b", 0, 0, 0.5], ["Mg", "1c", 0.5, 0.5, 0], ["In", "1d", 0.5, 0.5, 0.5], ["Sn", "4i", 0, 0.5, 0.2394]], "relaxed_in": "r²SCAN", "starting_structure": "a calculated one from the Alexandria database"}, "ground_state": {"method": "r²SCAN", "program": "our DFT code", "energy_above_hull_meV_per_atom": 127, "magnetic_order": "none"}, "run_times": {"this_property": ["Our DFT code, r²SCAN single point with Bader charges (8 atoms, 486 k-points): 22 s on 4 vCPUs (AMD EPYC)."]}}